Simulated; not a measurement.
{"formula": "Mg4Sb2O", "space_group": "I4/mmm", "property": "spin–orbit splittings at the band edges", "method": {"name": "r²SCAN with spin–orbit coupling", "program": "dft", "known_error": "In our tests on 11 semiconductors with no atom heavier than tellurium, r²SCAN's split-off energies were typically 5% under the measured ones (in Carrier and Wei, arXiv:cond-mat/0403409), while its gaps are usually too narrow, and its spin splittings have had only one test against measurement (Sakano et al., arXiv:1205.3005)."}, "notes": ["The bands, and so the gap, were made self-consistent with spin–orbit coupling, with no atom moved.", "The crystal has an inversion, which with time reversal keeps every level twofold, so no band's spins are split.", "Coordinates of k are in the reciprocal axes of the conventional cell."], "caution": "The crystal's structure or ground state is in some doubt; see the notes after the results.", "values": {"r²SCAN_gap_without_the_coupling_eV": 0.61, "r²SCAN_gap_with_the_coupling_eV": 0.6, "valence_top_at": "near k = (0.17, 0.17, 0)", "conduction_bottom_at": "zone-boundary point k = (0.5, 0.5, 0)", "valence_spin_splitting_meV": 0, "valence_spin_splitting_coefficient_α_eV_Å": 0, "conduction_spin_splitting_meV": 0, "conduction_spin_splitting_coefficient_α_eV_Å": 0}, "structure": {"cell": {"a": 4.317, "c": 14.433}, "sites": [["Mg", "4c", 0, 0.5, 0], ["Mg", "4e", 0, 0, 0.1559], ["Sb", "4e", 0, 0, 0.356], ["O", "2a", 0, 0, 0]], "relaxed_in": "r²SCAN", "starting_structure": "a calculated one from the Alexandria database"}, "ground_state": {"method": "r²SCAN", "program": "dft", "energy_above_hull_meV_per_atom": 102, "magnetic_order": "none"}, "notes_on_the_results": {"notes": ["Without the coupling, neither edge is a threefold level that lies clear of the other bands, so no split-off energy is given.", "The remaining notes are on the crystal's structure and ground state.", "Without spin–orbit coupling, a narrow gap in r²SCAN of a compound of Sb, Te, Hg or Tl can be too wide as well as too narrow."]}, "run_times": {"this_property": ["r²SCAN+SOC single point with band energies (7 atoms, 147 k-points, with a search for the band edges over many further k-points): 11 s on 16 vCPUs (AMD EPYC)."]}}